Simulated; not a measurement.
{"formula": "YZn2In2", "space_group": "I4/mmm", "property": "orbital make-up of the electronic states", "method": {"name": "r²SCAN, with Löwdin's projections of the states", "program": "our DFT code", "known_error": "In our tests on 61 crystals, our DFT code and VASP agreed within 0.05 eV on a centre and 1 point on a share nine times in ten, but another choice of orbitals often changes a share by 10 to 60% of itself, and typically moves a centre by 0.1 eV, or by 0.3 for an early metal's d and 0.7 for a metal's p."}, "notes": ["Our DFT code projects the states on free atoms' orbitals, made orthogonal by Löwdin's method, and our own script averages over energy, so counts and shares are approximate.", "A shell's centre is the mean energy of the middle 80% of its filled states, over all its element's atoms, and its marks are the means around their 10% and 90% points. Its count includes its share of the bonds, so a formally empty shell has one too.", "In our tests against measurement (in arXiv:1505.05245 and arXiv:2007.11150), r²SCAN put the d states of Zn and Cd 1.6 to 3.2 eV too high.", "Energies are from the Fermi level, and states are counted down to −17 eV. A shell may have gaps between its marks, so its centre is a mean and needn't be a level. Weight in a distant band can pull a mark far out, and the centre too.", "Densities of states are of both spins, and are converged to about 5%, except beside narrow peaks and in dips. Those at the Fermi level are averaged over about 0.1 eV, so beside a steep edge they take in its tail.", "The rest of the states lies in shells that aren't named, such as most elements' outer s, or in no orbital, as between the atoms. Most metals' empty p shells aren't projected on, so their neighbours' counts and shares take in part of that weight.", "The d shell of Y is wide enough to take in part of the neighbours' states, so its weight in the filled states and at the Fermi level can be too high.", "These states are calculated without spin–orbit coupling, which would split In 5p."], "structure": {"cell": {"a": 4.298, "c": 11.436}, "sites": [["Y", "2a", 0, 0, 0], ["Zn", "4e", 0, 0, 0.3983], ["In", "4d", 0, 0.5, 0.25]], "relaxed_in": "r²SCAN", "starting_structure": "a calculated one from the Open Quantum Materials Database"}, "values": {"filled_shells": {"Y 4d": {"electrons_per_atom": 2.3, "centre_eV": -2.04, "lower_mark_eV": -6.1, "upper_mark_eV": -0.4}, "Zn 3d": {"electrons_per_atom": 9.9, "centre_eV": -7.77, "lower_mark_eV": -8.2, "upper_mark_eV": -7.4}, "In 5s": {"electrons_per_atom": 1.2, "centre_eV": -6.18, "lower_mark_eV": -9.6, "upper_mark_eV": -2.3}, "In 5p": {"electrons_per_atom": 2.7, "centre_eV": -3.46, "lower_mark_eV": -7.9, "upper_mark_eV": -0.9}}, "states_at_the_fermi_level_per_eV_per_atom": 0.2, "mean_states_per_eV_per_atom_in_ranges_from_the_fermi_level": {"−1.5 to 0 eV": 0.38, "−0.3 to 0 eV": 0.27, "0 to 0.3 eV": 0.18, "0 to 1.5 eV": 0.34}, "shares_at_the_fermi_level_percent": {"Y 4d": 47, "In 5p": 29, "In 5s": 5, "Zn 3d": 1, "the rest": 18}, "states_at_the_fermi_level_per_eV_per_atom_of_its_element": {"Y 4d": 0.48, "Zn 3d": 0.006, "In 5s": 0.023, "In 5p": 0.15}}, "ground_state": {"method": "r²SCAN", "program": "our DFT code", "energy_above_hull_meV_per_atom": 53, "magnetic_order": "none"}, "repeats": [{"of": "the analysis of the shells", "report": ["Our own script projected VASP's r²SCAN states of our DFT code's structure on free atoms' orbitals, made orthogonal by Löwdin's method, so counts and shares are approximate.", "Filled states per atom, of the shells that this analysis covers, with their centre, and in brackets their mean energies around the 10% and the 90% mark: Y 4d, 2.3 electrons at −2.06 eV (−6.16 to −0.36); Zn 3d, 10.0 electrons at −7.78 eV (−8.24 to −7.42); In 5s, 1.2 electrons at −6.15 eV (−9.58 to −2.23); In 5p, 2.6 electrons at −3.47 eV (−7.98 to −0.88).", "Energies are from the Fermi level, and states are counted down to −17 eV. A shell may have gaps between its marks, and a little weight in a distant band can pull either one far out. The d shell of Y is wide enough to take in part of its neighbours' states, so its count can be too high."]}, {"of": "the analysis of the Fermi level", "report": ["Our own script projected VASP's r²SCAN states of our DFT code's structure on free atoms' orbitals, made orthogonal by Löwdin's method, so counts and shares are approximate.", "States at the Fermi level, per eV and per atom of each element: Y 4d 0.491, Zn 3d 0.006, In 5s 0.024 and In 5p 0.150. So the states there are 47% Y 4d, 1% Zn 3d, 5% In 5s, 29% In 5p and 18% in other orbitals. The d shell of Y is wide enough to take in part of its neighbours' states, so its share can be too high.", "All the states, of both spins, per eV and atom: 0.207 at the Fermi level. Below it they average 0.271 over 0.3 eV and 0.380 over 1.5 eV, and above it 0.178 and 0.337.", "Within 1.5 eV of the Fermi level, and averaged over about 0.1 eV, that density is highest (0.63) at +1.35 eV. It is lowest (0.17) at +0.15 eV."]}], "notes_on_the_results": {"notes": ["Within 1.5 eV of the Fermi level the density of states, per eV and atom and averaged over about 0.1 eV, is highest (0.63) at +1.35 eV. Within 1.5 eV of the Fermi level it is lowest (0.17) at +0.15 eV."]}, "run_times": {"this_property": ["Our DFT code, r²SCAN single point with density of states (5 atoms, 9×9×9 k-mesh, 16×16×16 k-mesh for the density of states): 35 s on 4 vCPUs (AMD EPYC)."]}}